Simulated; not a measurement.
{"formula": "Zr2VRu5B2", "space_group": "P4/mbm", "property": "orbital make-up of the electronic states", "method": {"name": "r²SCAN, with Löwdin's projections of the states", "program": "our DFT code", "known_error": "In our tests on 61 crystals, our DFT code and VASP agreed within 0.05 eV on a centre and 1 point on a share nine times in ten, but another choice of orbitals often changes a share by 10 to 60% of itself, and typically moves a centre by 0.1 eV, or by 0.3 for an early metal's d and 0.7 for a metal's p."}, "notes": ["Our DFT code projects the states on free atoms' orbitals, made orthogonal by Löwdin's method, and our own script averages over energy, so counts and shares are approximate.", "A shell's centre is the mean energy of the middle 80% of its filled states, over all its element's atoms, and its marks are the means around their 10% and 90% points. Its count includes its share of the bonds, so a formally empty shell has one too.", "Energies are from the Fermi level, and states are counted down to −12 eV, or −17 for Zr 4d, V 3d and B 2p. A shell may have gaps between its marks, so its centre is a mean and needn't be a level. Weight in a distant band can pull a mark far out, and the centre too.", "Densities of states are of both spins, and are converged to about 5%, except beside narrow peaks and in dips. Those at the Fermi level are averaged over about 0.1 eV, so beside a steep edge they take in its tail.", "The rest of the states lies in shells that aren't named, such as most elements' outer s, or in no orbital, as between the atoms. Most metals' empty p shells aren't projected on, so their neighbours' counts and shares take in part of that weight."], "structure": {"cell": {"a": 9.325, "c": 3.053}, "sites": [["Zr", "4g", 0.1758, 0.6758, 0], ["V", "2a", 0, 0, 0], ["Ru", "2c", 0, 0.5, 0.5], ["Ru", "8j", 0.0694, 0.2132, 0.5], ["B", "4g", 0.3769, 0.8769, 0]], "relaxed_in": "r²SCAN", "starting_structure": "a calculated one from the Alexandria database"}, "values": {"filled_shells": {"Zr 4d": {"electrons_per_atom": 2.9, "centre_eV": -2.72, "lower_mark_eV": -5.4, "upper_mark_eV": -0.7}, "V 3d": {"electrons_per_atom": 3.7, "centre_eV": -2.3, "lower_mark_eV": -4.1, "upper_mark_eV": -0.8}, "Ru 4d": {"electrons_per_atom": 7.3, "centre_eV": -2.75, "lower_mark_eV": -5.1, "upper_mark_eV": -0.8}, "B 2p": {"electrons_per_atom": 2.4, "centre_eV": -4.07, "lower_mark_eV": -5.9, "upper_mark_eV": -1.2}}, "states_at_the_fermi_level_per_eV_per_atom": 0.3, "mean_states_per_eV_per_atom_in_ranges_from_the_fermi_level": {"−1.5 to 0 eV": 0.86, "−0.3 to 0 eV": 0.49, "0 to 0.3 eV": 0.23, "0 to 1.5 eV": 0.6}, "shares_at_the_fermi_level_percent": {"Ru 4d": 48, "Zr 4d": 15, "V 3d": 12, "B 2p": 7, "the rest": 18}, "states_at_the_fermi_level_per_eV_per_atom_of_its_element": {"Zr 4d": 0.22, "V 3d": 0.35, "Ru 4d": 0.29, "B 2p": 0.11}}, "ground_state": {"method": "r²SCAN", "program": "our DFT code", "energy_above_hull_meV_per_atom": 0, "magnetic_order": "none"}, "notes_on_the_results": {"notes": ["Within 1.5 eV of the Fermi level the density of states, per eV and atom and averaged over about 0.1 eV, is highest (1.56) at +1.30 eV. Within 1.5 eV of the Fermi level it is lowest (0.21) at +0.20 eV."]}, "run_times": {"this_property": ["Our DFT code, r²SCAN single point with density of states (20 atoms, 192 k-points, 1,029-point k-mesh for the density of states): 43 s on 16 vCPUs (Intel Xeon)."]}}